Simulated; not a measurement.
{"formula": "YMg4Pt2", "space_group": "P4_2/mnm", "property": "plasma frequency and Fermi velocity", "method": {"name": "r²SCAN", "program": "The DFT code and BoltzTraP2 26.3.1", "known_error": "In our tests on 28 metals, its plasma frequencies missed the measured ones by 13% in the median and were mostly too high, most of all in the magnets Fe and FeSn, at 1.7 and 2.6 times the measured."}, "notes": ["BoltzTraP2 interpolated the bands from 1215 irreducible k-points. The sums over the Fermi surface are at 300 K, without spin–orbit coupling. The plasma frequency is Drude's, unscreened. All electrons are taken to have one mean free path λ, which isn't calculated. Correlations that make electrons heavier are left out."], "structure": {"cell": {"a": 7.963, "c": 4.43}, "sites": [["Y", "2a", 0, 0, 0], ["Mg", "8i", 0.1661, 0.5856, 0], ["Pt", "4f", 0.2643, 0.2643, 0]], "relaxed_in": "r²SCAN", "starting_structure": "a calculated one from the Alexandria database"}, "values": {"plasma_frequency_eV": 4.49, "rms_fermi_velocity_1e5_m_per_s": 5.51, "resistivity_times_mean_free_path_1e-16_ohm_m2": 14.8, "lowest_plasma_frequency_eV": 4.1, "highest_plasma_frequency_eV": 5.19, "resistivity_times_mean_free_path_along_best_axis_1e-16_ohm_m2": 11.2, "resistivity_times_mean_free_path_along_worst_axis_1e-16_ohm_m2": 17.7}, "ground_state": {"method": "r²SCAN", "program": "dft", "energy_above_hull_meV_per_atom": 73, "magnetic_order": "none"}, "notes_on_the_results": {"notes": ["The plasma frequency is 4.10 eV in the ab plane and 5.19 along c, with a root mean square of 4.49. On their own k-mesh, these sums have 0.51 states per eV and atom at the Fermi level.", "The resistivity times λ is 17.7 × 10⁻¹⁶ Ω m² in the ab plane and 11.2 along c, with a harmonic mean of 14.8."]}, "run_times": {"this_property": ["r²SCAN single point with band energies, 10 runs (14 atoms, 160 k-points): from 7 s (bands at 90 k-points) to 37 s (bands at 607 k-points) on 16 vCPUs, summing to 3.5 min.", "BoltzTraP2, band interpolation and Boltzmann transport, 5 runs (14 atoms): from 4 s (8 bands, 40 irreducible k-points) to 14 s (9 bands, 1,215 irreducible k-points) on 4 vCPUs (AMD EPYC), summing to 35 s.", "Together these used 58 vCPU-minutes."]}}